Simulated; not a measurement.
{"formula": "Li5AlO4", "space_group": "Pbca", "property": "point defect", "of": {"defect": "O vacancy", "site": ["O", "8c", 0.2321, 0.243, 0.7519]}, "method": {"name": "r²SCAN supercell at one k-point, searched from several starting structures in PBEsol, corrected for its size, and set against HSE06's band edges", "program": "VASP 6.6.1, with our DFT code for the band edges and the permittivity, and pydefect 0.10.1 for the correction", "known_error": "Seven anion vacancies' levels were 0.6 eV from measured ones on average; formation energies were 0.5 eV off for Schottky and Frenkel pairs, nearly all in halides, and a like calculation of neutral oxygen vacancies was 0.8 eV off."}, "notes": ["The remaining notes are on the crystal's structure and ground state.", "The gap in r²SCAN is typically 20 to 30% too narrow, by our tests."], "caution": "Some of these results are doubtful; see the notes after them.", "structure": {"cell": {"a": 8.909, "b": 9.066, "c": 9.032}, "sites": [["Li", "8c", 0.0992, 0.1445, 0.1269], ["Li", "8c", 0.1026, 0.6589, 0.8816], ["Li", "8c", 0.1315, 0.621, 0.1466], ["Li", "8c", 0.1384, 0.1018, 0.3856], ["Li", "8c", 0.1669, 0.6196, 0.6058], ["Al", "8c", 0.1162, 0.123, 0.8559], ["O", "8c", 0.0005, 0.2425, 0.9632], ["O", "8c", 0.0061, 0.5104, 0.7474], ["O", "8c", 0.2321, 0.243, 0.7519], ["O", "8c", 0.2387, 0.038, 0.9855]], "relaxed_in": "r²SCAN", "starting_structure": "a calculated one from the Materials Project"}, "values": {"host_band_gap_eV": 6.63, "stable_charges": [2, 1, 0], "further_charges_may_be_stable": true, "transition_levels": [{"charges": "+2/+1", "above_valence_band_eV": 2.53, "below_conduction_band_eV": 4.1}, {"charges": "+1/0", "above_valence_band_eV": 3.68, "below_conduction_band_eV": 2.95}], "formation_energy_with_fermi_level_at_valence_band_top_eV": {"+2": -5.19, "+1": -2.66, "0": 1.02}, "formation_energy_with_fermi_level_in_mid_gap_eV": 0.66, "growth_for_these_energies": {"favours_the_defect": "most", "chemical_potentials_from_elements_at_0_K_eV": {"O": -5.81}, "in_equilibrium_with": ["solid Li₂O from the Materials Project", "solid Li₃Al₂ from the Materials Project"]}, "opposite_growth": {"chemical_potentials_from_elements_at_0_K_eV": {"O": -1.1}, "in_equilibrium_with": ["O₂ gas at 1000 K and 1 bar"], "adds_to_formation_energy_eV": 4.71}, "unpaired_electrons": {"+2": 0, "+1": 1, "0": 0}, "capture_of_a_carrier": {"charge_before": 0, "captures": "hole", "zero_phonon_line_eV": 3.68, "relaxation_energy_eV": 1.17, "mean_phonon_energy_meV": 74, "huang_rhys_factor": 15.8, "classical_barrier_to_nonradiative_capture_eV": 1.34, "emission_peak_if_radiative_eV": 2.51, "emission_width_at_300_K_eV": 0.73}}, "ground_state": {"method": "r²SCAN", "program": "our DFT code", "energy_above_hull_meV_per_atom": 0, "magnetic_order": "none"}, "notes_on_the_results": {"notes": ["Charges from +2 to 0 were calculated, in a supercell of 80 atoms whose images lie 8.9 Å apart. There, at one mean-value k-point, away from Γ, VASP relaxed eight defect structures with PBEsol, and then, with r²SCAN, the best at each charge that the defect held. A relaxation stops, often at its first step in the second functional, once it is predicted to gain under 4 meV more in the first or 8 meV in the second, and that gain is counted. One that runs out of steps may have up to 50 meV left. The size correction (after Kumagai and Oba) uses a static permittivity of 6.5 to 7.0 by axis. Of three sites it is on the one that is lowest at a charge of +2, by 0.11 and 0.41 eV in PBEsol. Its other charges were started only there, and on another site its levels may differ. Of the four sites that O has, only three were calculated.", "Aligned by the mean electrostatic potential, HSE06's valence-band top lies 0.83 eV below r²SCAN's, and its conduction-band bottom 0.18 eV above r²SCAN's, whose gap is 5.62 eV with the supercell's settings. Unless it is said below, a deep level stays put while those edges move, so its depth changes by that edge's shift.", "At a charge of +2, its nearest Al (at first 1.77 Å away) moves about 0.55 Å outwards, and its 5 nearest Li (at first 1.93 to 2.03 Å away) move about 0.35 Å outwards. At a charge of +1, with one unpaired electron and 58% of the atoms' spin on one Al and three O, its nearest Al (at first 1.77 Å away) moves about 0.1 Å outwards, and its 5 nearest Li (at first 1.93 to 2.03 Å away) move about 0.2 Å outwards. At a charge of 0, its nearest Al (at first 1.77 Å away) moves about 0.1 Å inwards, and its 5 nearest Li (at first 1.93 to 2.03 Å away) move about 0.1 Å outwards.", "At a charge of 0 the defect can capture a hole from the valence-band top, which frees 3.68 eV. The atoms then move, by 1.4 amu^½ Å in mass-weighted distance, and give 1.17 eV to phonons, so the emission peaks at 2.51 eV. Of that relaxation, 0.46 eV is the correction for the cell's size, mostly for the ions' polarisation beyond it. The motion and its forces are only those within the cell. By the forces that set off that motion, the phonons' mean energy is 74 meV, and so the Huang–Rhys factor is 16. That makes the band 0.69 eV wide at half its height in the cold, and 0.73 eV at 300 K. The two states' parabolas cross 1.3 eV up, which is the classical barrier to capture without light. Any error in HSE06's gap passes into these energies. Stiff modes rule the phonons' mean energy, so the Huang–Rhys factor is a lower bound. The hole is taken from its band's edge, though by this method it first traps itself in this crystal, by 0.85 eV, which would lower the zero-phonon line by as much. In our tests in GaN, this method's emission peaks were 0.15 to 0.9 eV too low.", "No run was made at a negative charge, since the search stops where PBEsol shows no level of the defect's own for more electrons, so such a state isn't ruled out.", "O₂ is taken as no richer than at 1000 K and 1 bar, and all else is at 0 K. With the Fermi level less than 2.66 eV above the valence-band top its energy is below zero, so it would form until it had pushed the Fermi level back.", "HSE06 often makes so wide a gap too narrow, by a few tenths of an eV or, in the widest, by over 2 eV, so levels may lie further from one edge or both than is given, and one just inside the true gap may be missed. The edges' error also passes into the formation energies of charged states, and of those with a shallow or localised carrier."]}, "run_times": {"this_property": ["Our DFT code, r²SCAN single point (80 atoms, 3×3×3 k-mesh): 9 s on 16 vCPUs (AMD EPYC).", "Our DFT code, HSE06 single point (80 atoms, 8 k-points): 1.8 min on 32 vCPUs (AMD EPYC).", "Our DFT code, r²SCAN single point with band energies (80 atoms, 36 k-points, bands at 4 k-points): 13 s on 16 vCPUs (AMD EPYC).", "Our DFT code, r²SCAN DFPT Γ-point phonons, permittivity and Born charges with their ground state (80 atoms, 3×3×3 k-mesh, further k-points of its own for the field's response): 3.8 min on 16 vCPUs (AMD EPYC).", "pydefect, finite-size charge corrections, 10 runs: 2 to 4 s each on 4 vCPUs, summing to 26 s.", "Its runs, timed or not, include those on the perfect crystal, and any on an element, but not those behind its hull of competing phases."]}}